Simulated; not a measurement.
{"formula": "K2CuVTe4", "space_group": "Fddd", "property": "electric field gradients and quadrupole couplings", "method": {"name": "r²SCAN+rVV10", "program": "dft", "known_error": "In our tests on 74 crystals, 83 quadrupole couplings of various elements lay typically 10% from the measured ones, and within 25% four times in five, though small ones can be far off."}, "notes": ["The gradients are for atoms at rest. Vzz is the tensor's principal value of largest size. A coupling is the size of eQVzz/h, for the isotope's tabulated quadrupole moment Q (Stone, IAEA, INDC(NDS)-0833, 2021).", "Spin–orbit coupling is left out, which can move the gradients at and beside Te. In our tests it moved some heavy elements' by next to nothing, and Bi's in Bi₂Se₃ by over half.", "The remaining notes are on the crystal's structure and ground state.", "r²SCAN+rVV10 puts Cu's and Ag's filled d levels too high, so such a compound's gap is typically 0.6 to 1.1 eV too narrow, and can close."], "caution": "Some of these results are doubtful; see the notes after them.", "values": {"sites": {"K": {"Vzz_1e21_V_per_m2": -0.35, "asymmetry": 0.82, "isotope": "39K", "quadrupole_coupling_size_MHz": 0.514, "highest_NQR_line_MHz": 0.284}, "Cu": {"Vzz_1e21_V_per_m2": -0.82, "asymmetry": 0.46, "Vzz_axis": "along a", "isotope": "63Cu", "quadrupole_coupling_size_MHz": 4.37, "highest_NQR_line_MHz": 2.26}, "V": {"Vzz_1e21_V_per_m2": 0.9, "asymmetry": 0.5, "isotope": "51V", "quadrupole_coupling_size_MHz": 1.13, "highest_NQR_line_MHz": 0.237}, "Te": {"Vzz_1e21_V_per_m2": -9.85, "asymmetry": 0.83}}}, "structure": {"origin_choice": 2, "cell": {"a": 5.962, "b": 13.957, "c": 25.01}, "sites": [["K", "16g", 0.125, 0.125, 0.4429], ["Cu", "8a", 0.125, 0.125, 0.125], ["V", "8b", 0.125, 0.125, 0.625], ["Te", "32h", 0.1149, 0.2712, 0.9335]], "relaxed_in": "r²SCAN+rVV10", "starting_structure": "a calculated one, made by putting other elements into a structure from the Materials Project or the Crystallography Open Database and relaxing it with the learned potential PET-OMat"}, "ground_state": {"method": "r²SCAN+rVV10", "program": "dft", "energy_above_hull_meV_per_atom": 21, "magnetic_order": "none"}, "notes_on_the_results": {"notes": ["By Löwdin's projections, Cu's d orbitals hold 9.76 electrons, and dxy + dx²−y² − (dxz + dyz)/2 − dz² is +0.02, with z along the axis of Vzz. These counts move charge from anions to cations, so they compare only between sites with like neighbours, and to about 0.03 electron. A positive imbalance makes Vzz more positive, but uneven p orbitals, which aren't counted, often outweigh it.", "Where the asymmetry is near 1, Vzz's sign and axis say little."]}, "run_times": {"this_property": ["r²SCAN+rVV10 single point with electric field gradients (16 atoms, 80 k-points): 30 s on 16 vCPUs (Intel Xeon).", "r²SCAN+rVV10 single point (16 atoms, 80 k-points): 23 s on 16 vCPUs (Intel Xeon).", "Together these used 14 vCPU-minutes."]}}